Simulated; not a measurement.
{"material": "amorphous SiO₂/largely crystalline HfO₂ with an oxide layer of 50% La and 50% Pa", "family": "dipole layers between amorphous silica and largely crystalline hafnia", "design": {"dopant": "La", "codopant": "Pa", "share": 50}, "added_cations_1e14_per_cm2": {"La": 3.63, "Pa": 3.63}, "method": "Learned potentials made this structure. NEP89 quenched the two films, and PET-MAD relaxed them, and then, with every mass set to 25 u, melted the middle of the stack at 5000 K, held it at 3200 K for 4.5 ps, cooled it to 1400 K in 9 ps and then to 100 K, and relaxed it. r²SCAN at 500 eV (PAW, Γ point, dipole correction) then relaxed it for up to 12 steps, towards 0.12 eV/Å. Atoms tagged 0 stayed where the potentials put them, and those tagged 2 moved as one body. The undoped stacks' and crystalline oxides' values were calculated beforehand in the DFT code, with the same PAW files. A threshold shift is the vacuum step of a blank, which is the same stack with a layer of HfO₂, less this stack's.", "check_against_measurements": "This method missed its check: for six elements, differences between mean shifts were 0.32 V off, where 0.25 was allowed and predicting no change gives 0.44. That supports a large change's direction, and not its size. The other quantities are unchecked. No measured shift was compared for Pa.", "limits": "There is no silicon channel, gate metal or fixed charge, and the layer was put at the interface by hand. The potentials have no explicit long-range electrostatics. PET-MAD's energies favour large dipoles more than r²SCAN's do, so it probably exaggerates differences between layers. The slab's free faces can set its gap. The melt's height is fixed by an assumed volume for each oxide, which the added thickness mostly repeats.", "note": "This is one small glass. Its step scatters from glass to glass by 0.6 to 1.2 V, depending on the layer, so only the mean of many is a prediction. A state's shares are as the DFT code divides it among the atoms, and another division would give other shares.", "zero_of_the_shifts": "The blank only adds HfO₂ to HfO₂, which should shift nothing, yet its vacuum step lies 0.26 ± 0.05 V from that of the stack with no layer, for an unknown cause. So the zero of these shifts is unsure by about that much, and those from the blank were mostly more negative than the measured ones.", "threshold_shift_of_all_cells_V": {"mean": -0.387, "standard_error": 0.07, "cells": 128, "mean_from_the_stack_with_no_layer": -0.122}, "r2SCAN": {"vacuum_step_hafnia_less_silica_eV": -1.605, "slab_gap_eV": 3.251, "highest_filled_state_shares": {"O": 0.95, "Si": 0.03, "Hf": 0.0, "Pa": 0.02, "La": 0.0}, "lowest_empty_state_shares": {"O": 0.13, "Si": 0.0, "Hf": 0.01, "Pa": 0.86, "La": 0.0}, "threshold_shift_V": 0.253, "largest_force_left_eV_per_angstrom": 0.067, "dopants": {"La": {"effective_coordination_number": 5.85, "oxygen_bond_angstrom": 2.46, "share_of_its_oxygens_on_Si": 0.32, "share_of_its_oxygens_on_Hf": 0.63}, "Pa": {"effective_coordination_number": 4.87, "oxygen_bond_angstrom": 2.143, "share_of_its_oxygens_on_Si": 0.35, "share_of_its_oxygens_on_Hf": 0.5}}, "Si_O_Si_bridges": 42, "oxygens_on_one_Si": 13, "O_O_bonds": 0}, "structure_from_the_learned_potentials": {"cell_angstrom": [10.5, 10.5, 29.0], "elements": "O O O O Si O O Si O Si O Si O O O O O Si Si O O Si Si Si O Si O O O Si O O O Si Si O O O Si O Si O O Si O Si O O Si O O O O O Si O O O O O O Si O Si Si O O O Si O O Si O O Hf O O O O O Hf O Hf Hf O O O Hf Hf O Hf Hf O O Hf Hf O O O O O O O O O Hf O O Hf Hf O O O O O O O Hf O O O Hf Hf Hf O Hf Hf O O O Hf O O O Hf O O O Hf O Hf O Hf O O O Pa O O La O O O La O La La O O Pa O Pa O Pa O O O O", "tags": "111010101100111010101010011111110101000001110000000000011001110011110001112212122212112122222111111122121221212212112121112111222212211221112122111111111111111111111111", "positions_angstrom": [[10.016, 7.255, 14.237], [8.047, 8.228, 9.547], [7.38, 2.949, 15.862], [5.884, 2.443, 5.289], [0.11, 3.983, 11.832], [0.564, 1.267, 5.204], [3.05, 2.763, 11.919], [8.22, 1.629, 8.089], [8.484, 5.624, 9.069], [4.011, 7.137, 11.574], [4.979, 0.571, 7.055], [3.121, 4.092, 7.472], [3.711, 8.655, 12.074], [0.141, 8.756, 9.696], [9.305, 7.434, 11.708], [8.508, 2.124, 5.05], [4.838, 0.569, 11.919], [9.2, 8.319, 5.666], [1.324, 8.075, 8.798], [8.0, 7.351, 5.06], [5.761, 1.083, 9.528], [5.835, 0.018, 8.308], [8.751, 7.087, 13.215], [1.862, 1.843, 8.566], [3.276, 1.653, 5.42], [4.278, 7.93, 8.827], [1.086, 4.364, 10.566], [3.186, 4.851, 8.942], [8.003, 5.676, 13.529], [2.043, 5.485, 9.955], [6.572, 4.001, 10.247], [1.162, 6.481, 9.04], [7.012, 6.582, 7.337], [8.169, 4.176, 9.888], [3.934, 6.487, 5.959], [2.827, 8.547, 9.256], [9.583, 1.3, 7.286], [5.411, 6.386, 5.265], [4.66, 1.943, 6.239], [0.157, 7.94, 5.017], [6.974, 6.236, 5.736], [2.466, 7.286, 14.494], [3.113, 1.919, 9.637], [3.53, 10.235, 12.414], [1.915, 0.639, 7.475], [9.534, 1.0, 5.683], [1.792, 3.168, 7.604], [2.84, 7.321, 5.1], [8.152, 7.243, 8.298], [7.395, 0.229, 7.901], [2.162, 9.77, 5.214], [4.149, 7.168, 7.401], [7.429, 4.682, 5.418], [3.195, 5.057, 6.184], [1.643, 8.293, 5.597], [0.582, 2.399, 12.095], [4.809, 7.131, 10.136], [9.048, 9.944, 5.415], [7.467, 2.858, 7.331], [2.182, 0.324, 11.675], [8.828, 10.037, 11.297], [6.89, 8.821, 14.851], [4.41, 3.12, 7.328], [1.981, 0.748, 5.829], [1.876, 1.815, 11.061], [0.801, 1.661, 9.756], [5.425, 9.029, 8.597], [0.527, 4.737, 13.218], [7.337, 3.072, 5.723], [9.196, 7.953, 7.269], [1.437, 8.235, 7.194], [9.254, 8.641, 10.598], [2.352, 8.714, 18.243], [0.587, 8.562, 20.353], [2.283, 0.523, 23.555], [0.53, 6.922, 23.979], [3.915, 0.589, 19.596], [2.286, 9.77, 21.971], [7.581, 8.607, 20.237], [5.784, 9.777, 21.967], [9.282, 0.524, 23.553], [5.783, 7.25, 22.168], [9.282, 9.825, 19.82], [5.783, 0.527, 23.551], [8.63, 2.567, 13.61], [9.575, 8.517, 18.288], [5.783, 2.0, 22.162], [4.296, 6.478, 14.725], [7.534, 8.364, 22.451], [7.534, 4.482, 23.924], [5.783, 5.776, 23.556], [0.535, 3.11, 22.453], [4.034, 4.481, 23.928], [0.597, 3.239, 20.318], [5.674, 10.12, 19.641], [2.222, 4.351, 19.799], [7.765, 5.351, 19.094], [0.056, 5.66, 19.418], [1.639, 0.456, 16.437], [5.481, 4.772, 15.097], [0.533, 4.48, 23.924], [9.284, 7.245, 22.158], [2.489, 3.586, 17.968], [7.536, 6.924, 23.978], [9.284, 0.711, 17.071], [7.534, 3.114, 22.45], [2.283, 7.242, 22.165], [5.62, 3.62, 17.982], [4.032, 8.362, 22.455], [9.238, 4.252, 19.85], [7.534, 9.732, 23.926], [0.532, 9.729, 23.922], [7.472, 3.188, 20.358], [2.283, 1.993, 22.163], [4.019, 8.627, 20.342], [5.416, 6.298, 19.434], [4.031, 6.922, 23.983], [5.904, 4.426, 19.793], [9.284, 1.996, 22.163], [9.104, 4.207, 11.263], [4.031, 3.636, 20.334], [0.763, 7.289, 18.608], [4.033, 3.113, 22.453], [4.015, 7.358, 18.567], [6.194, 2.803, 12.762], [2.332, 9.953, 19.885], [2.283, 5.773, 23.556], [5.783, 4.528, 21.969], [4.032, 1.673, 23.979], [4.035, 9.731, 23.928], [1.092, 5.975, 14.823], [7.532, 1.674, 23.976], [9.281, 9.773, 21.968], [9.312, 3.088, 18.217], [4.112, 3.995, 16.608], [9.284, 4.522, 21.967], [0.533, 1.671, 23.982], [0.637, 6.793, 16.667], [7.117, 3.964, 14.098], [7.667, 0.544, 19.476], [9.283, 5.776, 23.55], [5.819, 0.726, 17.704], [0.534, 8.359, 22.45], [2.285, 4.522, 21.972], [2.774, 4.742, 15.102], [2.657, 6.298, 11.207], [0.622, 1.932, 17.528], [7.883, 8.478, 16.086], [8.536, 2.554, 9.424], [10.217, 9.205, 15.858], [4.742, 6.349, 12.771], [6.741, 10.434, 14.622], [3.282, 0.067, 13.99], [4.112, 10.456, 16.098], [5.403, 8.188, 15.099], [7.4, 7.359, 18.161], [2.055, 2.402, 14.186], [7.65, 8.302, 13.49], [5.458, 8.78, 18.153], [8.208, 0.726, 13.017], [9.745, 10.498, 14.049], [7.48, 1.945, 17.619], [3.888, 2.238, 15.774], [5.087, 2.509, 10.934], [4.148, 6.263, 16.88], [0.583, 0.49, 19.357], [2.487, 6.268, 19.316], [0.567, 3.028, 15.879]]}, "structure_after_r2SCAN": {"cell_angstrom": [10.5, 10.5, 29.0], "elements": "O O O O Si O O Si O Si O Si O O O O O Si Si O O Si Si Si O Si O O O Si O O O Si Si O O O Si O Si O O Si O Si O O Si O O O O O Si O O O O O O Si O Si Si O O O Si O O Si O O Hf O O O O O Hf O Hf Hf O O O Hf Hf O Hf Hf O O Hf Hf O O O O O O O O O Hf O O Hf Hf O O O O O O O Hf O O O Hf Hf Hf O Hf Hf O O O Hf O O O Hf O O O Hf O Hf O Hf O O O Pa O O La O O O La O La La O O Pa O Pa O Pa O O O O", "tags": "111010101100111010101010011111110101000001110000000000011001110011110001112212122212112122222111111122121221212212112121112111222212211221112122111111111111111111111111", "positions_angstrom": [[10.168, 7.263, 14.122], [8.063, 8.227, 9.549], [7.585, 2.92, 15.72], [5.884, 2.443, 5.289], [0.148, 3.959, 11.779], [0.564, 1.267, 5.204], [3.106, 2.731, 11.899], [8.22, 1.629, 8.089], [8.482, 5.621, 9.059], [4.073, 7.097, 11.496], [4.979, 0.571, 7.055], [3.121, 4.092, 7.472], [3.766, 8.622, 11.964], [0.18, 8.79, 9.644], [9.45, 7.387, 11.606], [8.508, 2.124, 5.05], [4.814, 0.569, 11.858], [9.2, 8.319, 5.666], [1.363, 8.083, 8.788], [8.0, 7.351, 5.06], [5.742, 1.102, 9.514], [5.835, 0.018, 8.308], [8.898, 7.06, 13.114], [1.862, 1.843, 8.566], [3.276, 1.653, 5.42], [4.298, 7.932, 8.803], [1.123, 4.322, 10.509], [3.21, 4.846, 8.932], [8.165, 5.654, 13.479], [2.068, 5.475, 9.936], [6.588, 3.976, 10.272], [1.193, 6.492, 9.048], [7.012, 6.582, 7.337], [8.177, 4.18, 9.869], [3.934, 6.487, 5.959], [2.861, 8.564, 9.248], [9.583, 1.3, 7.286], [5.411, 6.386, 5.265], [4.66, 1.943, 6.239], [0.157, 7.94, 5.017], [6.974, 6.236, 5.736], [2.63, 7.233, 14.339], [3.11, 1.919, 9.645], [3.543, 10.174, 12.352], [1.915, 0.639, 7.475], [9.534, 1.0, 5.683], [1.792, 3.168, 7.604], [2.84, 7.321, 5.1], [8.152, 7.243, 8.298], [7.395, 0.229, 7.901], [2.162, 9.77, 5.214], [4.149, 7.168, 7.401], [7.429, 4.682, 5.418], [3.195, 5.057, 6.184], [1.643, 8.293, 5.597], [0.63, 2.384, 12.047], [4.844, 7.074, 10.057], [9.048, 9.944, 5.415], [7.467, 2.858, 7.331], [2.185, 0.3, 11.664], [8.916, 10.028, 11.257], [7.026, 8.811, 14.653], [4.41, 3.12, 7.328], [1.981, 0.748, 5.829], [1.905, 1.793, 11.026], [0.803, 1.612, 9.744], [5.452, 9.028, 8.602], [0.576, 4.734, 13.132], [7.337, 3.072, 5.723], [9.196, 7.953, 7.269], [1.437, 8.235, 7.194], [9.316, 8.629, 10.548], [2.604, 8.729, 17.932], [0.823, 8.605, 20.066], [2.517, 0.57, 23.268], [0.765, 6.969, 23.692], [4.139, 0.594, 19.278], [2.52, 9.817, 21.684], [7.803, 8.682, 19.915], [6.018, 9.824, 21.68], [9.516, 0.571, 23.266], [6.018, 7.297, 21.881], [9.511, 9.971, 19.417], [6.017, 0.574, 23.265], [8.859, 2.605, 13.489], [9.823, 8.506, 18.026], [6.017, 2.047, 21.875], [4.444, 6.431, 14.574], [7.768, 8.411, 22.164], [7.768, 4.529, 23.637], [6.017, 5.824, 23.269], [0.769, 3.156, 22.166], [4.268, 4.528, 23.641], [0.822, 3.252, 20.007], [5.918, 10.118, 19.416], [2.438, 4.427, 19.565], [8.007, 5.376, 18.784], [0.371, 5.685, 19.274], [1.738, 0.547, 16.262], [5.616, 4.68, 14.871], [0.767, 4.526, 23.637], [9.518, 7.292, 21.871], [2.68, 3.585, 17.763], [7.77, 6.971, 23.691], [9.497, 0.603, 17.395], [7.768, 3.161, 22.163], [2.517, 7.29, 21.878], [5.832, 3.61, 17.77], [4.266, 8.409, 22.168], [9.475, 4.332, 19.588], [7.768, 9.779, 23.639], [0.766, 9.776, 23.635], [7.698, 3.248, 20.057], [2.517, 2.04, 21.876], [4.262, 8.641, 20.073], [5.681, 6.368, 19.193], [4.265, 6.969, 23.696], [6.119, 4.503, 19.544], [9.518, 2.043, 21.877], [9.141, 4.206, 11.224], [4.26, 3.701, 20.068], [1.018, 7.31, 18.404], [4.267, 3.16, 22.166], [4.266, 7.376, 18.289], [6.436, 2.61, 12.682], [2.589, 9.946, 19.621], [2.517, 5.82, 23.27], [6.017, 4.575, 21.682], [4.267, 1.72, 23.692], [4.269, 9.778, 23.641], [1.252, 5.922, 14.683], [7.766, 1.721, 23.69], [9.515, 9.82, 21.681], [9.522, 3.151, 17.97], [4.297, 3.933, 16.398], [9.518, 4.569, 21.68], [0.767, 1.718, 23.695], [0.821, 6.739, 16.501], [7.303, 3.914, 13.975], [7.779, 0.642, 19.405], [9.517, 5.822, 23.264], [6.084, 0.751, 17.487], [0.768, 8.406, 22.163], [2.52, 4.568, 21.685], [2.924, 4.697, 14.957], [2.707, 6.254, 11.198], [0.852, 1.999, 17.482], [8.07, 8.541, 15.861], [8.542, 2.55, 9.423], [10.438, 9.189, 15.684], [4.893, 6.322, 12.632], [6.818, 10.408, 14.39], [3.317, -0.07, 13.936], [4.34, 10.42, 15.991], [5.562, 8.143, 14.954], [7.639, 7.407, 17.905], [2.092, 2.243, 14.139], [7.76, 8.243, 13.312], [5.666, 8.818, 17.865], [8.308, 0.804, 12.899], [9.791, 10.574, 14.014], [7.656, 2.022, 17.566], [4.056, 2.172, 15.591], [5.114, 2.477, 10.948], [4.382, 6.175, 16.693], [0.89, 0.553, 19.242], [2.756, 6.323, 19.089], [0.705, 3.048, 15.794]]}, "run_times": ["melt and quench of 2 cells with the learned potential PET-MAD, 64 runs (168 atoms): 1,933 to 6,230 s each on 4 vCPUs (AMD EPYC, Intel Xeon).", "r²SCAN relaxation, 128 runs (168 atoms): 371 to 2,107 s each on 16 vCPUs (AMD EPYC, Intel Xeon).", "HSE06 single point, 4 runs (168 atoms): 621 to 896 s each on 16 vCPUs (AMD EPYC, Intel Xeon)."]}